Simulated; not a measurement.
{"formula": "Pt3Pb2Se2", "space_group": "Cmcm", "property": "plasma frequency and Fermi velocity", "method": {"name": "r²SCAN", "program": "The DFT code and BoltzTraP2 26.3.1", "known_error": "In our tests on 28 metals, its plasma frequencies missed the measured ones by 13% in the median and were mostly too high, most of all in the magnets Fe and FeSn, at 1.7 and 2.6 times the measured."}, "notes": ["BoltzTraP2 interpolated the bands from 5400 irreducible k-points. The sums over the Fermi surface are at 300 K, without spin–orbit coupling. The plasma frequency is Drude's, unscreened. All electrons are taken to have one mean free path λ, which isn't calculated. Correlations that make electrons heavier are left out."], "values": {"plasma_frequency_eV": 2.44, "rms_fermi_velocity_1e5_m_per_s": 5.14, "resistivity_times_mean_free_path_1e-16_ohm_m2": 45.7, "lowest_plasma_frequency_eV": 1.91, "highest_plasma_frequency_eV": 3.12, "resistivity_times_mean_free_path_along_best_axis_1e-16_ohm_m2": 28.9, "resistivity_times_mean_free_path_along_worst_axis_1e-16_ohm_m2": 65.0}, "structure": {"cell": {"a": 9.115, "b": 12.601, "c": 5.624}, "sites": [["Pt", "4c", 0, 0.1624, 0.25], ["Pt", "8e", 0.2753, 0, 0], ["Pb", "4c", 0, 0.3825, 0.25], ["Pb", "4c", 0, 0.8924, 0.25], ["Se", "8g", 0.2332, 0.6586, 0.25]], "relaxed_in": "r²SCAN", "starting_structure": "a calculated one from the Open Quantum Materials Database"}, "ground_state": {"method": "r²SCAN", "program": "dft", "energy_above_hull_meV_per_atom": 0, "magnetic_order": "none"}, "notes_on_the_results": {"notes": ["The plasma frequency is 3.12 eV along c, 2.11 along a and 1.91 along b, with a root mean square of 2.44. On their own k-mesh, these sums have 0.20 states per eV and atom at the Fermi level.", "The resistivity times λ is 28.9 × 10⁻¹⁶ Ω m² along c, 63.7 along b and 65.0 along a, with a harmonic mean of 45.7."]}, "run_times": {"this_property": ["r²SCAN single point with band energies, 16 runs (14 atoms, 175 k-points): from 13 s (bands at 48 k-points) to 79 s (bands at 1,080 k-points) on 16 vCPUs (AMD EPYC), summing to 12 min.", "BoltzTraP2, band interpolation and Boltzmann transport, 5 runs (14 atoms, 5 bands): from 4 s (48 irreducible k-points) to 35 s (1,989 irreducible k-points) on 4 vCPUs (AMD EPYC), summing to 58 s.", "BoltzTraP2, band interpolation and Boltzmann transport (14 atoms, 5 bands, 5,400 irreducible k-points): 2.6 min on 32 vCPUs (AMD EPYC).", "Together these used 4.7 vCPU-hours."]}}